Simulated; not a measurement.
{"film": "RhAl", "face": "RhAl(110)", "precursor": "Rh(CH2CHCH2)3", "co_reactants": ["AlH(CH3)2"], "about": "A calculated cycle of thermal atomic layer deposition (ALD), in growth on one face of the film itself, so it says nothing of nucleation on another material. Its values are calculated, and use a measurement only where they say so. The precursor and the process may never have been tried, and volatility wasn't calculated. * marks an adsorbed species, (g) a gas and (s) a solid. Formulas show which atoms are joined, and no multiple bonds.", "caveat": "In rev-vdW-DF2's tests of this slab with Cl, CO and an adatom, a finer k-mesh than the energies' moved an energy of adsorption by up to 0.04 eV (2.3%), a wider cell (where the site was the same) by 0.009 eV (0.5%), and more held layers by 0.06 eV (3.7%), where the percentages are of those energies' mean size.", "series": ["Thermal ALD on RhAl(110) with AlH(CH3)2, in which the metal's precursor changes", "Thermal ALD on RhAl(110) from Rh(CH2CHCH2)3, in which the co-reactant changes", "Thermal ALD from Rh(CH2CHCH2)3 and AlH(CH3)2, in which the film or its face changes"], "conditions": "Rh(CH2CHCH2)3 at 10 Pa for 2 s, then AlH(CH3)2 at 100 Pa for 10 s, each followed by 5 s in vacuum. Single AlH(CH3)2 units are in equilibrium with larger molecules, which are taken to land as such units with no barrier.", "method": {"slab": "The slab was cut from the crystal at rev-vdW-DF2's lattice (a = 2.990 Å), and is 6.4 Å thick, with its lowest 50% of atoms held and Al and Rh outermost. In rev-vdW-DF2 it had the lowest surface energy of 8 endings of 5 low-index faces that aren't polar, each in its smallest cell, at chemical potentials midway between those of the film's equilibria with its two neighbouring solids.", "dft": "Plane-wave PAW DFT in our DFT code. Each adsorbed fragment and each step was calculated alone on a slab about 11 to 14 Å wide. Learned potentials proposed poses and paths, and rev-vdW-DF2 gave the structures and the adsorbates' harmonic vibrations. r²SCAN+rVV10, optB88-vdW and RPBE are single points on those. optB88-vdW is close kin to rev-vdW-DF2, so their agreement shows little. RPBE has no dispersion, and can leave a molecule unbound on those structures, which acts as a false barrier to its landing, so its kinetics means little for bulky precursors.", "network": "The steps were listed by rule: the loss of each ligand, the scissions of small fragments, chosen transfers of H and of ligands, and the ways to volatile products. A step outside that list may be faster. A metal complex or silane that any of our cycles doses is taken only in the pose in which it lands, even where a step makes it on the face. Some have a form that is lower by 0.2 to about 2 eV, so such a step can be far too slow. A larger ligand breaks down only by the one or two routes that a rough search with the learned potential PET-MAD found easiest, and takes H in one order. That choice matters: for one Ru precursor, adding other cycles' carbon fragments cut the growth 7 to 600 times, and the precursor's own deposition thousands of times. The co-reactant by itself runs on all this cycle's steps, which depend on the precursor's ligands, so its own deposit, and whether growth counts as self-limited, can differ greatly between cycles on one face.", "rates": "Harmonic transition-state theory, on the adsorbates' own modes less a saddle's lowest, with those under 50 cm⁻¹ raised to that, and ideal gases with their full entropy. There's no tunnelling, and equivalent paths count once. Diffusion and a molecule's landing in its adsorbed state are assumed to have no barrier. An atom joins or leaves a solid, with no barrier, as a bare adatom. On a flat face a lone one usually lies well above the solid, so the last ligand may leave more easily at a real step or island. A metal atom can also do so with one of the face's O, as at a kink, and in a further run with one halogen. Either can give etching, which may or may not be real. Where DFT's layers of a compound film's own elements, or of Al or Zn, gather into islands, atoms also pass straight between those and the solids, which can speed etching as well as growth, though a step's values are a lone adatom's. Other atoms first have to leave theirs.", "simulation": "Our own mean-field rate equations, with 15 sites a nm² and nothing fitted to measurements, ran from the clean face for up to 100 cycles. Residues can go on building up for thousands, so even a growth that isn't marked as still changing may later fall, or stop. By-products never return, one with a metal, Si or B but no C or H leaves no faster than its vapour pressure in that functional allows (where it isn't also a reactant, and the calculated solids and 100 Pa of O2 can make it up; RPBE's is often many powers of ten above the others', and can give false etching), and the face keeps its structure. In a cycle, residues stay on top and block the face, and a solid that their chemical potentials favour is only noted. The precursor was also run by itself, on the steps that all its cycles on this face share, and once more with its metal's carbides, nitrides, oxides and phosphides free to grow and one atomic layer of the film within reach. Any carbon of its own can also become graphite, with no barrier, in a third such run, and in no other. In those three its own O, and its N except on a nitride, are crowded as its other fragments are. No other solid has a surface of its own, so the model can miss the growth of an oxide that ends a real window. The cycles ended sooner only where they repeated exactly, or were very slow to integrate. Any others are marked as still changing if their deposit varied by over 5% plus 0.005 atoms a nm² in the last 30, unless they swing. A swing's mean can depend on the time steps. The metal and each calculated compound of the film's two elements can grow, with no barrier to nucleation or to mixing, though a bare metal atom reaches a compound only through its pure solid, and one atomic layer of the earlier film can react in each cycle, or in the whole of a reactant's run by itself. Many windows rest on that depth. Bare foreign adatoms that are under 1e-20 a site name no solid, unless the face also holds islands of them, or bare carbon chains.", "crowding": "A fragment's binding weakens as in DFT's layers of it, or of one with the same two or more atoms other than H, and steeply beyond the densest, which a small cell can make too sharp for a large ligand. Any other, and NH3, is raised by the layer's spreading pressure times its van der Waals footprint, and if it's volatile by at most its binding. Any attraction in DFT's layers is left out, unless single atoms gather into islands. A gas with a calculated vapour pressure counts as volatile above 1e-4 Pa, a sharp switch that can itself start or stop the growth. Only this cycle's own layers lend their curves, so another cycle on this face may crowd the same fragment differently. A molecule that may lie on top of the layer takes almost no room, so one that evaporates slowly can pile up past a layer. A metal complex's saddle is raised as its reactants are, and any other by the mean of its two sides. There are no hydrogen bonds between unlike species, so NH3 and H2O are hindered too much. In 5678 of our rev-vdW-DF2 calculations of a fragment or a saddle in a layer of another, made after this rule was chosen, the mean rise was 0.52 eV, and 0.80 eV by this rule, whose mean error was 0.50 eV (77% of the rises' mean size). 40% of those layers were of O, CO, Cl or F, and 75% on pure metals. A full layer can jam, since a step's products need their whole size in it, which can give a false lack of growth. Growth can be very sensitive to those sizes: making one residue 7% smaller cut one cycle's a hundredfold, and giving fragments that differ only in H their own sizes, in place of one, moved some onsets by over 200 K, in several functionals alike. The model also assumes that H crowds only H, that bare metal atoms crowd only each other, that a co-reactant's own O, N, halogen, Si, B, Al or Zn species crowd only each other (but for O beside a halide or oxide precursor), and that all the rest crowd each other. In DFT's layers those groups do crowd each other. The assumption stands in for a real layer's defects and for reactions on top of it, so the groups' amounts can add up to more than a real face holds. One further run has a single group. Where a layer was calculated in two cells, and its lone fragment binds more strongly in the wider one than in the narrower, that gain is left out, as is any smaller repulsion."}, "checks_against_measurements": ["This model missed our pass mark against published processes (70% of each outcome right, and temperatures within 50 K, better than guessing their median and 75% in order). So did an earlier version, whose cases guided its changes. It ran at its own doses, on flat faces, and is fitted to no case, but wasn't built blind to any. Growth counted, self-limited or not, at any temperature that the paper tried, unless one foreign solid stayed favoured. The figures are rev-vdW-DF2's. Its new cases are too few for a pass. Of 6 processes that grew the metal, it grew it in 3, but all of those are just old cases with one more dose. In 6 that grew an oxide or a nitride, it grew no metal, but nothing else either. For 7 precursors, its temperatures of decomposition were a mean 219 K from the published ones (42% of the absolute temperature; +162 K with its sign), or 120 K (23%; +40 K) if their carbon can become graphite, against 85 K for guessing their median. Many of the published ones are only upper bounds, and one is disputed. On the old cases, which are no test of the changes, it grew the metal in 19 of the 24 that did (RPBE in 4, and rev-vdW-DF2 in 2 if every adsorbate crowds every other), and wrongly in 3 of the 11 that didn't. It was off by 78 K (16%; +58 K) in 18 lowest reported temperatures of growth, against 47 K for guessing, and by 267 K (50%; +255 K) in 8 of decomposition, or 126 K (24%; +37 K) with graphite, against 86 K. Temperatures outside 50 to 650 °C count as those ends, and without graphite 9 of the 15 precursors didn't decompose below 650 °C. Most of the processes that grew the metal burn the ligands of Ru, Rh or Ir, and none confirms the model's growth from a chloride, or of a silicide or an aluminide.", "Against the tabulated enthalpies of 26 whole reactions of 12 precursors (halides, carbonyls and RuO₄), for each molecule of precursor, the mean absolute error was 1.57 eV (47% of the mean size) in rev-vdW-DF2, 1.59 (47%) in r²SCAN+rVV10, 1.94 (57%) in optB88-vdW and 1.76 (52%) in RPBE. Every one was too far uphill in every method, so the methods' spread doesn't show this error. VASP repeated three of them in all but RPBE, and was a further 0.05 to 0.36 eV uphill (2% to 13% of the error). In rev-vdW-DF2, 93 differences between them of over 0.3 eV (5.1 on average) were 15% off, and 95% had the right sign. So rev-vdW-DF2 missed our pass mark (0.5 eV and 15%). For 3 that burn two precursors' ligands, the mean absolute error was 5.53 eV (8.9% of the mean size) in rev-vdW-DF2, 4.46 (7.1%) in r²SCAN+rVV10, 5.67 (9.1%) in optB88-vdW and 4.88 (7.8%) in RPBE. So rev-vdW-DF2 missed our pass mark (the same).", "Against 15 barriers of small molecules on Ru, Rh, Ir and NiAl, derived from measurements (three are those of functionals that match molecular beams, one of them RPBE), the mean absolute error was 0.41 eV (46% of the mean size) in rev-vdW-DF2, 0.50 (55%) in r²SCAN+rVV10, 0.35 (39%) in optB88-vdW and 0.16 (18%) in RPBE. On average rev-vdW-DF2 put the 7 from the gas 0.56 eV (77%) too low, the 5 splittings on the surface 0.29 eV (31%) too low and the 3 recombinations 0.28 eV (22%) too high. In rev-vdW-DF2, 29 differences between them of over 0.2 eV (0.87 on average) were 58% off, and 86% had the right sign. So rev-vdW-DF2 missed our pass mark (0.2 eV and 25%, with differences under 50% off and 85% right in sign). RPBE met it. Trends between faces are barely tested. No measured case had a halogen, a precursor or a large ligand, or was on Mo or a silicide.", "Against 9 binding energies of H, O and small molecules on Ru, Rh and Ir, derived from measurements, the mean absolute error was 0.33 eV (29% of the mean size) in rev-vdW-DF2, 0.49 (43%) in r²SCAN+rVV10, 0.33 (29%) in optB88-vdW and 0.29 (25%) in RPBE. In rev-vdW-DF2, all of them were too strong. RPBE's error is mostly that of NH₃ and two alkanes, which it binds too weakly or not at all. In rev-vdW-DF2, 7 differences between them of over 0.2 eV (0.61 on average) were 25% off, and 100% had the right sign. So rev-vdW-DF2 missed our pass mark (0.2 eV and 25%, with differences under 50% off and 85% right in sign). Trends between faces are barely tested. No measured case had a halogen, a precursor or a large ligand, or was on Mo or a compound."], "this_network": {"fragments": 46, "steps": {"with a saddle": 65, "with no saddle on their lowest proposed path": 1, "with an estimated top": 3}, "layers": 10}, "how_steps_are_given": "Each functional's list is the reaction energy and the barrier (electronic, in eV), and log10 of the rate constant per second at 200, 300 and 400 °C. All are for the bare face, and count from reactants that lie apart, so crowding changes them. A rate is the constant times each reactant's coverage, and a landing's is for one site at its dose's pressure. The bonds and the prefactor are rev-vdW-DF2's, and the prefactor goes with the electronic barrier at 300 °C. The lists of fastest steps rank only scissions, chosen transfers and desorption, and not additions or most other reverse steps, which may be faster.", "cycle": {"simulation": "rev-vdW-DF2's at 400 °C", "outcome": "the cycles deposit an excess of the co-reactant's metal, with solid C favoured; the co-reactant by itself, from the clean face, goes on depositing its own metal", "route": "A closed route for one unit of film, which doesn't run at any useful rate. It's pieced together from the commonest steps in any of that simulation's cycles, with a preference for taking up a co-reactant and for ordinary by-products.", "net": {"reaction": "Rh(CH2CHCH2)3(g) + AlH(CH3)2(g) → RhAl(s) + 11/3 CH3CHCH2(g)", "electronic energy, and free energy at 200, 300 and 400 °C with each gas at 1 bar, in eV": {"rev-vdW-DF2": [-3.98, -5.1, -5.35, -5.6], "r²SCAN+rVV10": [-4.14, -5.26, -5.51, -5.76], "optB88-vdW": [-3.85, -4.97, -5.22, -5.47], "RPBE": [-4.3, -5.42, -5.67, -5.92]}, "agreement": "The functionals agree on the sign at 300 °C, where they differ by up to 0.45 eV, or 8% of its mean size.", "by_other_methods": {"about": "Enthalpy at 298 K, partly from measurement. The gases and the solid's free atoms are in each method, in Gaussians, with rev-vdW-DF2's vibrations. The atoms condense by their elements' measured enthalpies of sublimation (CRC Handbook, 2000), and a compound forms from its elements in rev-vdW-DF2. It has no spin–orbit coupling, whose lowering of a heavy atom would put deposition further downhill. No rate or simulation uses it. Against the tabulated enthalpies of 12 reductions of gaseous halides and oxides by H₂, the mean absolute error was 0.46 eV (20% of the mean size) in ωB97M-V, 0.55 (23%) in ωB97M(2) and 0.35 (15%) in CCSD(T). So ωB97M-V missed our pass mark (0.5 eV and 15%). On the 26 reactions by which the slabs' methods were checked, the mean absolute error was 0.72 eV (21% of the mean size) in ωB97M-V, 0.85 (25%) in ωB97M(2) and 0.32 (9.4%) in CCSD(T). On the 3 that burn ligands, the mean absolute error was 1.68 eV (2.7% of the mean size) in ωB97M-V, 1.68 (2.7%) in ωB97M(2) and 0.32 (2.1%) in CCSD(T) (on the 1 that gave a value). No scored case had Rh or Ir.", "enthalpy_at_25_°C_eV": {"CCSD(T)": -4.0, "ωB97M-V": -4.44, "ωB97M(2)": -3.69}}}, "doses": [{"dose": "Rh(CH2CHCH2)3", "sum": "Rh(CH2CHCH2)3(g) + 7 Al* → RhAl(s) + 6 AlH* + 3 CH2CCH*", "steps": [{"step": "Rh(CH2CHCH2)3(g) → Rh(CH2CHCH2)3*", "rev-vdW-DF2": [-0.8, 0.0, 3.7, 3.7, 3.7], "r²SCAN+rVV10": [-1.04, 0.0, 3.7, 3.7, 3.7], "optB88-vdW": [-0.82, 0.0, 3.7, 3.7, 3.7], "RPBE": [0.41, 0.41, -5.4, -4.5, -3.8]}, {"step": "Rh(CH2CHCH2)3* → Rh(CH2CHCH2)2(CH2CHCH)* + H*", "rev-vdW-DF2": [-1.66, 0.57, 8.0, 8.9, 9.5], "r²SCAN+rVV10": [-1.82, 0.59, 7.7, 8.6, 9.3], "optB88-vdW": [-1.44, 0.61, 7.6, 8.5, 9.2], "RPBE": [-0.46, 0.71, 6.4, 7.6, 8.4], "bonds_at_the_saddle": "C–H 1.62 Å", "log10_prefactor": 13.9}, {"step": "Rh(CH2CHCH2)2(CH2CHCH)* → Rh(CH2CHCH2)2* + CH2CHCH*", "rev-vdW-DF2": [-0.23, 0.5, 9.0, 9.9, 10.5], "r²SCAN+rVV10": [-0.38, 0.36, 10.5, 11.1, 11.6], "optB88-vdW": [-0.2, 0.48, 9.3, 10.1, 10.7], "RPBE": [-0.38, 0.4, 10.2, 10.9, 11.3], "bonds_at_the_saddle": "Rh–C 2.98 Å", "log10_prefactor": 14.3}, {"step": "Rh(CH2CHCH2)2* → Rh(CH2CHCH2)(CH2CHCH)* + H*", "rev-vdW-DF2": [-0.48, 0.44, 9.4, 10.1, 10.6], "r²SCAN+rVV10": [-0.5, 0.44, 9.3, 10.0, 10.5], "optB88-vdW": [-0.47, 0.46, 9.1, 9.8, 10.3], "RPBE": [-0.55, 0.36, 10.1, 10.7, 11.1], "bonds_at_the_saddle": "C–H 1.56 Å", "log10_prefactor": 13.9}, {"step": "Rh(CH2CHCH2)(CH2CHCH)* → Rh(CH2CHCH2)* + CH2CHCH*", "note": "Its lowest proposed path had no saddle. Any further barrier is the height of a pose on that path over the lowest one.", "rev-vdW-DF2": [1.11, 1.5, 3.5, 5.0], "r²SCAN+rVV10": [1.1, 1.12, 1.7, 3.7, 5.2], "optB88-vdW": [1.07, 1.11, 1.9, 3.8, 5.2], "RPBE": [0.91, 1.01, 2.9, 4.7, 6.0], "log10_prefactor": 13.6}, {"step": "Rh(CH2CHCH2)* → Rh(CH2CHCH)* + H*", "rev-vdW-DF2": [0.13, 0.71, 6.4, 7.5, 8.2], "r²SCAN+rVV10": [0.11, 0.67, 6.8, 7.8, 8.5], "optB88-vdW": [0.28, 0.87, 4.7, 6.1, 7.0], "RPBE": [0.54, 1.02, 3.1, 4.7, 5.8], "bonds_at_the_saddle": "C–H 1.68 Å", "log10_prefactor": 13.7}, {"step": "Rh(CH2CHCH)* → Rh* + CH2CHCH*", "rev-vdW-DF2": [0.7, 0.94, 3.5, 5.2, 6.5], "r²SCAN+rVV10": [0.66, 0.96, 3.3, 5.1, 6.3], "optB88-vdW": [0.64, 0.87, 4.3, 5.9, 7.0], "RPBE": [0.62, 0.9, 4.0, 5.6, 6.8], "bonds_at_the_saddle": "Rh–C 2.92 Å", "log10_prefactor": 13.5}, {"step": "CH2CHCH* → CH2CCH* + H*", "times": "3", "rev-vdW-DF2": [-0.43, 0.82, 5.6, 6.9, 7.9], "r²SCAN+rVV10": [-0.51, 0.85, 5.4, 6.7, 7.6], "optB88-vdW": [-0.33, 0.89, 4.9, 6.3, 7.3], "RPBE": [-0.35, 0.94, 4.4, 5.9, 7.0], "bonds_at_the_saddle": "C–H 1.49 Å", "log10_prefactor": 14.1}, {"step": "Al* + H* → AlH*", "times": "6", "rev-vdW-DF2": [0.04, 0.39, 9.4, 10.1, 10.6], "r²SCAN+rVV10": [0.04, 0.41, 9.2, 9.9, 10.5], "optB88-vdW": [-0.04, 0.37, 9.5, 10.2, 10.7], "RPBE": [-0.12, 0.35, 9.7, 10.4, 10.9], "bonds_at_the_saddle": "Al–H 2.19 Å", "log10_prefactor": 13.5}, {"step": "Rh* → Rh(s)", "reaction_energy_eV": {"rev-vdW-DF2": -1.04, "r²SCAN+rVV10": -1.07, "optB88-vdW": -0.93, "RPBE": -0.76}}, {"step": "Rh(s) + Al* → RhAl(s)", "reaction_energy_eV": {"rev-vdW-DF2": -1.54, "r²SCAN+rVV10": -1.76, "optB88-vdW": -1.51, "RPBE": -1.76}}]}, {"dose": "AlH(CH3)2", "sum": "AlH(CH3)2(g) + 6 AlH* + 3 CH2CCH* → 7 Al* + 11/3 CH3CHCH2(g)", "steps": [{"step": "AlH(CH3)2(g) → AlH(CH3)2*", "rev-vdW-DF2": [-2.43, 0.0, 3.7, 4.8, 4.9], "r²SCAN+rVV10": [-2.72, 0.0, 2.7, 4.1, 4.8], "optB88-vdW": [-2.36, 0.0, 3.6, 4.7, 4.9], "RPBE": [-1.69, 0.0, 4.6, 5.0, 4.9]}, {"step": "AlH(CH3)2* → Al(CH3)2* + H*", "rev-vdW-DF2": [0.02, 0.05, 12.3, 12.4, 12.4], "r²SCAN+rVV10": [-0.07, 0.05, 13.0, 13.1, 13.1], "optB88-vdW": [0.12, 0.12, 11.2, 11.4, 11.6], "RPBE": [0.13, 0.13, 11.1, 11.4, 11.6], "bonds_at_the_saddle": "Al–H 2.67 Å", "log10_prefactor": 12.8}, {"step": "Al(CH3)2* → Al(CH3)* + CH3*", "rev-vdW-DF2": [-0.3, 10.3, 10.7, 11.0], "r²SCAN+rVV10": [-0.35, 0.29, 9.8, 10.3, 10.7], "optB88-vdW": [0.2, 10.8, 11.2, 11.4], "RPBE": [10.3, 10.7, 11.0], "bonds_at_the_saddle": "Al–C 2.70 Å", "log10_prefactor": 12.9}, {"step": "Al(CH3)* → Al* + CH3*", "rev-vdW-DF2": [0.88, 1.46, -3.0, -0.4, 1.5], "r²SCAN+rVV10": [0.9, 1.58, -4.3, -1.4, 0.6], "optB88-vdW": [0.97, 1.47, -3.1, -0.4, 1.4], "RPBE": [1.29, 1.79, -6.5, -3.2, -0.9], "bonds_at_the_saddle": "Al–C 2.71 Å", "log10_prefactor": 12.5}, {"step": "AlH* → Al* + H*", "times": "6", "rev-vdW-DF2": [-0.04, 0.34, 9.8, 10.4, 10.8], "r²SCAN+rVV10": [-0.04, 0.37, 9.5, 10.2, 10.6], "optB88-vdW": [0.04, 0.42, 8.9, 9.7, 10.2], "RPBE": [0.12, 0.48, 8.3, 9.2, 9.8], "bonds_at_the_saddle": "Al–H 2.19 Å", "log10_prefactor": 13.4}, {"step": "CH3* → CH2* + H*", "times": "2", "rev-vdW-DF2": [0.26, 0.64, 7.1, 8.1, 8.9], "r²SCAN+rVV10": [0.29, 0.7, 6.5, 7.6, 8.4], "optB88-vdW": [0.32, 0.71, 6.4, 7.5, 8.4], "RPBE": [0.34, 0.7, 6.5, 7.7, 8.5], "bonds_at_the_saddle": "C–H 1.73 Å", "log10_prefactor": 13.8}, {"step": "CH2* → CH* + H*", "times": "2", "rev-vdW-DF2": [-0.01, 0.64, 7.3, 8.3, 9.0], "r²SCAN+rVV10": [-0.1, 0.7, 6.7, 7.8, 8.6], "optB88-vdW": [-0.03, 0.65, 7.2, 8.2, 9.0], "RPBE": [0.1, 0.74, 6.2, 7.5, 8.3], "bonds_at_the_saddle": "C–H 1.68 Å", "log10_prefactor": 13.9}, {"step": "CH2CCH* + H* → CH2CHCH*", "times": "3", "rev-vdW-DF2": [0.43, 1.25, -0.3, 2.0, 3.7], "r²SCAN+rVV10": [0.51, 1.36, -1.5, 1.0, 2.8], "optB88-vdW": [0.33, 1.22, 0.0, 2.3, 3.9], "RPBE": [0.35, 1.29, -0.8, 1.6, 3.3], "bonds_at_the_saddle": "C–H 1.49 Å", "log10_prefactor": 13.0}, {"step": "2 CH* → C2H2*", "times": "2/3", "rev-vdW-DF2": [-1.41, 0.62, 6.2, 7.4, 8.2], "r²SCAN+rVV10": [-1.43, 0.71, 5.2, 6.5, 7.5], "optB88-vdW": [-1.29, 0.72, 5.1, 6.4, 7.4], "RPBE": [-1.54, 0.56, 6.8, 7.9, 8.6], "bonds_at_the_saddle": "C–C 2.29 Å", "log10_prefactor": 12.8}, {"step": "C2H2* + CH* → CHCHCH*", "times": "2/3", "rev-vdW-DF2": [-0.15, 1.06, 1.6, 3.6, 4.9], "r²SCAN+rVV10": [-0.02, 1.27, -0.6, 1.7, 3.4], "optB88-vdW": [-0.13, 1.05, 1.7, 3.7, 5.0], "RPBE": [-0.21, 1.07, 1.4, 3.4, 4.8], "bonds_at_the_saddle": "C–C 2.36 Å", "log10_prefactor": 12.9}, {"step": "CHCHCH* + H* → CH2CHCH*", "times": "2/3", "rev-vdW-DF2": [-0.03, 0.53, 7.6, 8.7, 9.4], "r²SCAN+rVV10": [0.0, 0.57, 7.2, 8.3, 9.1], "optB88-vdW": [-0.09, 0.49, 8.0, 8.9, 9.6], "RPBE": [-0.14, 0.51, 7.8, 8.8, 9.5], "bonds_at_the_saddle": "C–H 1.70 Å", "log10_prefactor": 13.3}, {"step": "CH2CHCH* + H* → CH2CHCH2*", "times": "11/3", "rev-vdW-DF2": [-0.54, 0.51, 7.3, 8.3, 9.0], "r²SCAN+rVV10": [-0.45, 0.56, 6.9, 7.9, 8.7], "optB88-vdW": [-0.61, 0.52, 7.3, 8.3, 9.0], "RPBE": [-0.67, 0.51, 7.3, 8.4, 9.1], "bonds_at_the_saddle": "C–H 1.65 Å", "log10_prefactor": 12.8}, {"step": "CH2CHCH2* + H* → CH3CHCH2*", "times": "11/3", "rev-vdW-DF2": [0.12, 0.78, 4.6, 6.1, 7.2], "r²SCAN+rVV10": [0.17, 0.81, 4.3, 5.9, 7.0], "optB88-vdW": [0.03, 0.81, 4.3, 5.9, 7.0], "RPBE": [-0.07, 0.76, 4.9, 6.3, 7.4], "bonds_at_the_saddle": "C–H 1.55 Å", "log10_prefactor": 13.0}, {"step": "CH3CHCH2* → CH3CHCH2(g)", "times": "11/3", "rev-vdW-DF2": [1.03, 1.03, 6.9, 8.6, 9.8], "r²SCAN+rVV10": [1.19, 1.19, 5.1, 7.2, 8.6], "optB88-vdW": [0.98, 0.98, 7.4, 9.0, 10.2], "RPBE": [0.2, 0.2, 13.0, 13.1, 13.1], "log10_prefactor": 17.7}]}]}, "competing_reactions": {"fastest_steps_of_each_reactant_and_ligand": {"Rh(CH2CHCH2)3*": [{"step": "Rh(CH2CHCH2)3* → Rh(CH2CHCH2)3(g)", "rev-vdW-DF2": [0.8, 0.8, 9.3, 10.7, 11.6], "r²SCAN+rVV10": [1.04, 1.04, 6.7, 8.6, 9.8], "optB88-vdW": [0.82, 0.82, 9.2, 10.6, 11.5], "RPBE": [-0.41, 0.0, 13.0, 13.1, 13.1], "log10_prefactor": 17.7}, {"step": "Rh(CH2CHCH2)3* → Rh(CH2CHCH2)2(CH2CHCH)* + H*", "values": "as above"}, {"step": "Rh(CH2CHCH2)3* → Rh(CH2CHCH2)2* + CH2CHCH2*", "note": "Its top isn't a converged saddle, but is held where a learned potential's was.", "rev-vdW-DF2": [-2.44, 0.78, 5.4, 6.7, 7.6], "r²SCAN+rVV10": [-2.65, 0.84, 4.7, 6.2, 7.2], "optB88-vdW": [-2.25, 0.78, 5.4, 6.7, 7.7], "RPBE": [-1.52, 0.87, 4.4, 5.9, 7.0], "log10_prefactor": 13.6}], "AlH(CH3)2*": [{"step": "AlH(CH3)2* → Al(CH3)2* + H*", "values": "as above"}, {"step": "AlH(CH3)2* → AlH(CH3)* + CH3*", "note": "Its top isn't a converged saddle, but is held where a learned potential's was.", "rev-vdW-DF2": [-0.19, 9.4, 9.8, 10.1], "r²SCAN+rVV10": [-0.35, 0.14, 10.4, 10.7, 10.9], "optB88-vdW": [-0.06, 0.29, 8.9, 9.4, 9.8], "RPBE": [-0.05, 0.38, 7.9, 8.6, 9.1], "log10_prefactor": 11.9}, {"step": "AlH(CH3)2* → AlH(CH3)2(g)", "rev-vdW-DF2": [2.43, 2.43, -8.3, -4.0, -1.0], "r²SCAN+rVV10": [2.72, 2.72, -11.4, -6.5, -3.1], "optB88-vdW": [2.36, 2.36, -7.6, -3.4, -0.5], "RPBE": [1.69, 1.69, -0.5, 2.5, 4.6], "log10_prefactor": 17.4}], "CH2CHCH2*": [{"step": "CH2CHCH2* → CH2CHCH* + H*", "rev-vdW-DF2": [0.54, 1.05, 3.1, 4.8, 6.0], "r²SCAN+rVV10": [0.45, 1.0, 3.7, 5.3, 6.4], "optB88-vdW": [0.61, 1.13, 2.3, 4.1, 5.4], "RPBE": [0.67, 1.18, 1.8, 3.7, 5.1], "bonds_at_the_saddle": "C–H 1.65 Å", "log10_prefactor": 14.1}], "CH3*": [{"step": "CH3* → CH2* + H*", "values": "as above"}, {"step": "CH3* → CH3(g)", "rev-vdW-DF2": [1.93, 1.93, -3.2, 0.2, 2.5], "r²SCAN+rVV10": [1.9, 1.9, -2.9, 0.4, 2.7], "optB88-vdW": [1.83, 1.83, -2.2, 1.0, 3.3], "RPBE": [1.36, 1.36, 2.9, 5.2, 6.8], "log10_prefactor": 17.1}]}, "the_precursor_alone": {"about": "One dose and purge of the precursor on the clean face at 400 °C, in rev-vdW-DF2's simulation.", "gases_given_off_less_taken_up_per_nm2": {"H2(g)": 6.4, "Rh(CH2CHCH2)3(g)": -0.98, "C2H2(g)": 0.15}, "left_on_each_nm2": {"C2*": 3.5, "CH2CCH*": 0.52, "Rh*": 0.42}, "one_of_its_routes": "Rh(CH2CHCH2)3(g) → Rh(s) + 3 CH2CCH* + 3 H2(g)", "steps": [{"step": "Rh(CH2CHCH2)3(g) → Rh(CH2CHCH2)3*", "values": "as above"}, {"step": "Rh(CH2CHCH2)3* → Rh(CH2CHCH2)2(CH2CHCH)* + H*", "values": "as above"}, {"step": "Rh(CH2CHCH2)2(CH2CHCH)* → Rh(CH2CHCH2)2* + CH2CHCH*", "values": "as above"}, {"step": "Rh(CH2CHCH2)2* → Rh(CH2CHCH2)(CH2CHCH)* + H*", "values": "as above"}, {"step": "Rh(CH2CHCH2)(CH2CHCH)* → Rh(CH2CHCH2)* + CH2CHCH*", "values": "as above"}, {"step": "Rh(CH2CHCH2)* → Rh(CH2CHCH)* + H*", "values": "as above"}, {"step": "Rh(CH2CHCH)* → Rh* + CH2CHCH*", "values": "as above"}, {"step": "CH2CHCH* → CH2CCH* + H*", "times": "3", "values": "as above"}, {"step": "2 H* → H2*", "times": "3", "rev-vdW-DF2": [0.47, 0.48, 7.8, 8.9, 9.7], "r²SCAN+rVV10": [0.49, 0.49, 7.6, 8.8, 9.6], "optB88-vdW": [0.45, 0.48, 8.0, 9.1, 9.9], "RPBE": [0.43, 0.45, 8.3, 9.3, 10.0], "bonds_at_the_saddle": "H–H 1.18 Å", "log10_prefactor": 13.2}, {"step": "H2* → H2(g)", "times": "3", "rev-vdW-DF2": [0.52, 0.52, 9.4, 10.3, 10.9], "r²SCAN+rVV10": [0.71, 0.71, 7.3, 8.5, 9.4], "optB88-vdW": [0.41, 0.41, 10.5, 11.2, 11.6], "RPBE": [0.3, 0.3, 11.7, 12.1, 12.5], "log10_prefactor": 14.8}, {"step": "Rh* → Rh(s)", "values": "as above"}]}, "by_thermodynamics": {"about": "Each reactant's most favourable overall reaction by itself or with the film, whatever its rate, among the calculated solids and this network's gases, by rev-vdW-DF2's free energy at 300 °C.", "Rh(CH2CHCH2)3": {"reaction": "Rh(CH2CHCH2)3(g) → Rh(s) + 21/4 C(s) + 15/4 CH4(g)", "electronic energy, and free energy at 200, 300 and 400 °C with each gas at 1 bar, in eV": {"rev-vdW-DF2": [-5.27, -6.95, -7.27, -7.58], "r²SCAN+rVV10": [-5.4, -7.09, -7.41, -7.71], "optB88-vdW": [-5.31, -6.99, -7.31, -7.62], "RPBE": [-4.77, -6.46, -6.78, -7.08]}, "agreement": "The functionals agree on the sign at 300 °C, where they differ by up to 0.63 eV, or 9% of its mean size."}, "AlH(CH3)2": {"reaction": "4/9 RhAl(s) + AlH(CH3)2(g) → 2/9 Rh2Al5(s) + 1/12 Al4C3(s) + 7/4 CH4(g)", "electronic energy, and free energy at 200, 300 and 400 °C with each gas at 1 bar, in eV": {"rev-vdW-DF2": [-1.83, -1.83, -1.86, -1.87], "r²SCAN+rVV10": [-1.99, -1.99, -2.01, -2.03], "optB88-vdW": [-1.73, -1.73, -1.75, -1.77], "RPBE": [-1.73, -1.73, -1.75, -1.77]}, "agreement": "The functionals agree on the sign at 300 °C, where they differ by up to 0.26 eV, or 14% of its mean size."}}, "decomposition_in_the_gas": {"method": "Single points in Gaussian bases in our DFT code, on PBE0-D3(BJ) structures, for the single steps that a search with the learned potential OrbMol-v2 found likeliest. Saddles have transition-state theory's rates, and bonds that break without one a ceiling, from rejoining at every collision. The rates are for 10 Pa of the vapour in 100 Pa of N2, and are forward ones alone, so less is lost where the products rejoin. Surfaces, chains and routes of several steps aren't counted, and can be far faster. Against 5 measured rates of silanes' and aluminium alkyls' eliminations at high pressure, the rates were off by a mean factor of 18.1 in ωB97M-V, 19.8 in PBE0-D3(BJ) and 86.0 in r²SCAN-D4. As free-energy barriers, in ωB97M-V, 8 differences between them of over 0.2 eV (0.68 on average) were 29% off, and 100% had the right sign. So ωB97M-V missed our pass mark (tenfold, with differences under 50% off and 85% right in sign). No transition metal's rate was checked, nor the slowing at low pressure. These rates aren't in the simulation.", "Rh(CH2CHCH2)3": {"fastest_at_400_°C": "Rh(CH2CHCH2)3 → Rh(CH2CHCH2)2 + CH2CHCH2", "doubts": ["Some of these results are doubtful; see the notes after them."], "log10 of a ceiling on the calculated channels' forward rate per second at 200, 300 and 400 °C": {"ωB97M-V": [-1.8, 1.6, 3.9], "PBE0-D3(BJ)": [-2.3, 1.6, 4.2], "r²SCAN-D4": [-3.0, 1.0, 3.7], "ωB97M(2)": [-7.4, -2.7, 0.6], "CCSD(T)": [-5.3, -1.0, 2.1]}, "notes_on_the_results": {"doubts": ["The total lacks Rh(CH2CHCH2)3 → RhH(CH2CHCH2)2 + CH2CCH2, which has no rate but may be faster.", "ωB97M-V's energy of Rh(CH2CHCH2)3 → Rh(CH2CHCH2)2 + CH2CHCH2 is 34 kJ/mol below CCSD(T)'s 261 (both electronic), so the main value is unsure.", "The energy of Rh(CH2CHCH2)3 → Rh(CH2CHCH2)2 + CH2CHCH2 by ωB97M(2) lies 51 kJ/mol outside the other functionals' 221 to 227 (all electronic). Either side may be wrong."]}}, "AlH(CH3)2": {"fastest_at_400_°C": "AlH(CH3)2 → AlH(CH3) + CH3", "log10 of a ceiling on the calculated channels' forward rate per second at 200, 300 and 400 °C": {"ωB97M-V": [-20.9, -14.0, -9.5], "PBE0-D3(BJ)": [-19.9, -12.5, -7.8], "r²SCAN-D4": [-18.8, -11.5, -6.9], "ωB97M(2)": [-21.1, -13.9, -9.3], "CCSD(T)": [-20.2, -13.2, -8.7]}, "notes_on_the_results": {"doubts": ["The splitting of Al2H2(CH3)4 or Al3H3(CH3)6 isn't counted as decomposition. In ωB97M-V, under 0.1% of the formula units in 10 Pa are single AlH(CH3)2 at 100 °C, and 99.9% at 400 °C. The total lacks their reactions with each other, and the oligomers' own channels."]}}}}, "simulated_growth": {"about": "Simulated every 25 °C. Growth is the metal's atoms a nm² in the last cycle, and counts from 0.15. It's unlimited, as in chemical vapour deposition, if it's over 30 or if a dose of the precursor by itself still deposits over a quarter as much after 200 to 1,900 s of it, on the shared steps, which lack any traps or routes that this cycle's add. That deposit may then still be changing, by tenfold or more. What one reactant deposits otherwise is named at about that share, and etching is a net loss of the metal. Such rates assume an endless supply of gas. Self-limited growth needn't be saturated, since the cycle may clear the residues that stop a reactant by itself. A window is where growth is self-limited, the metal's share of the deposit is within 9 at.% of the film's, the precursor doesn't go on depositing with its residues, and no foreign solid is named. One is named only if it's favoured at the end of every dose (in unlimited growth, of the precursor's), among the elements and the incomplete set of compounds, nearly all binary, that were calculated. The face also has to hold over one atom a nm² of each of its foreign elements, even if only in whole ligands, so a solid may be favoured within a window too. Of several, the one that gains most for each of its atoms is named, though another may be more stable. All four functionals put every checked deposition from a halide, a carbonyl or RuO4 too far uphill, by about half of its enthalpy's mean size, so a lack of growth, or etching, may be false even where they agree.", "doubt": "The precursor's carbon has no sink in the model's main runs, so any that stays shuts the face, and limits the growth by assumption. A lack of deposition by the precursor alone, or a window's upper end, is therefore no sign that it's stable. In the other limit, if its carbon can also become graphite with no barrier, which may be too easy, the precursor alone first goes on depositing at 325 °C in rev-vdW-DF2. Only bare C atoms and chains become graphite, so any other fragments can jam the face, and delay that by over 100 K.", "rev-vdW-DF2": {"outcomes": {"50 to 200 °C": "no growth of RhAl, with solid C favoured", "225 °C": "no growth of RhAl, with solid C favoured; the co-reactant by itself, from the clean face, goes on depositing its own metal", "250 to 650 °C": "the cycles deposit an excess of the co-reactant's metal, with solid C favoured; the co-reactant by itself, from the clean face, goes on depositing its own metal"}, "°C": [100, 150, 200, 250, 300, 350, 400], "Rh in a cycle": [0, 0, 0, 0, 0, 0, 0], "Al in a cycle": [0, 0, 0.0078, 2.1, 33, 330, 2400], "Rh from the precursor alone, with no sink for its carbon": [0, 0, 0, 0, 0, 0, 0], "Rh from the precursor alone, if its residues can form solids, and its carbon graphite, with no barrier": [0, 0, 0, 0, 0.087, 2.4, 26], "atoms from AlH(CH3)2 alone, in one dose after a long exposure of the clean face": [0, 0, 0.11, 2.3, 33, 320, 2400], "C left in broken ligands by its first dose": [7.3, 7.8, 9.5, 11, 11, 9.7, 8.5], "at_225_°C_where_the_cycles_give_no_growth": {"left_on_each_nm2": {"Al*": 16, "Al(CH3)*": 7.9, "CH2CCH*": 3.7, "Rh(CH2CHCH2)(CH2CHCH)*": 0.17}, "most_limiting_step": "None was confirmed. Making CHC* + H* → C2H2* ten times faster both ways raises the growth a few cycles later from 0.00061 to 0.0057, the most of 27 tried that pile up no residue, but that gain fades. Over the last 20 of 200 more cycles the mean growth is 0.0002 with that haste, and 0.00035 without. No other step was followed so long."}}, "r²SCAN+rVV10": {"outcomes": {"50 to 75 °C": "no growth of RhAl", "100 to 225 °C": "no growth of RhAl, with solid C favoured", "250 to 275 °C": "no growth of RhAl, with solid C favoured; the co-reactant by itself, from the clean face, goes on depositing its own metal", "300 to 650 °C": "the cycles deposit an excess of the co-reactant's metal, with solid C favoured; the co-reactant by itself, from the clean face, goes on depositing its own metal"}, "°C": [100, 150, 200, 250, 300, 350, 400], "Rh in a cycle": [0, 0, 0, 0.0058, 0, 0, 0], "Al in a cycle": [0, 0, 0, 0.2, 3.2, 38, 320], "Rh from the precursor alone, with no sink for its carbon": [0, 0, 0, 0, 0, 0, 0], "Rh from the precursor alone, if its residues can form solids, and its carbon graphite, with no barrier": [0, 0, 0, 0, 0, 0, 1.3], "atoms from AlH(CH3)2 alone, in one dose after a long exposure of the clean face": [0, 0, 0, 0.22, 3.3, 38, 320], "still_changing_in_the_last_cycle": "225 to 250 °C", "C left in broken ligands by its first dose": [7.3, 7.4, 7.6, 8.2, 10, 12, 11], "at_275_°C_where_the_cycles_give_no_growth": {"left_on_each_nm2": {"Al*": 16, "Al(CH3)*": 7.9, "CH2CCH*": 4.0}, "most_limiting_step": "CH2CHCH2* + H* → CH3CHCH2*, in the dose and purge of AlH(CH3)2. Its barrier on the bare face is 0.81 eV. Made ten times faster both ways, it raises the growth a few cycles later from 5.3e-06 to 0.00011, the most of 40 tried that pile up no residue. Over the last 20 of 200 more cycles the mean growth is 0.00012 with that haste, and 7.7e-05 without."}}, "optB88-vdW": {"outcomes": {"50 to 200 °C": "no growth of RhAl, with solid C favoured", "225 °C": "no growth of RhAl, with solid C favoured; the co-reactant by itself, from the clean face, goes on depositing its own metal", "250 to 650 °C": "the cycles deposit an excess of the co-reactant's metal, with solid C favoured; the co-reactant by itself, from the clean face, goes on depositing its own metal"}, "°C": [100, 150, 200, 250, 300, 350, 400], "Rh in a cycle": [0, 0, 0, 0, 0, 0, 0], "Al in a cycle": [0, 0, 0.011, 1.2, 12, 100, 890], "Rh from the precursor alone, with no sink for its carbon": [0, 0, 0, 0, 0, 0, 0], "Rh from the precursor alone, if its residues can form solids, and its carbon graphite, with no barrier": [0, 0, 0, 0, 0.39, 9.0, 45], "atoms from AlH(CH3)2 alone, in one dose after a long exposure of the clean face": [0, 0, 0.081, 1.7, 11, 96, 740], "still_changing_in_the_last_cycle": "225 to 275 °C", "C left in broken ligands by its first dose": [6.6, 8.2, 9.3, 11, 9.4, 8.7, 8.1], "at_225_°C_where_the_cycles_give_no_growth": {"left_on_each_nm2": {"Al*": 16, "Al(CH3)*": 7.9, "CH2CCH*": 3.6, "C2*": 0.49}, "most_limiting_step": "None was confirmed. Making Rh(CH2CHCH2)(CH2CHCH)* → Rh(CH2CHCH2)* + CH2CHCH* ten times faster both ways raises the growth a few cycles later from 8.5e-05 to 0.00039, the most of 27 tried that pile up no residue, but that gain fades. Over the last 20 of 200 more cycles the mean growth is 6.7e-05 with that haste, and 5.4e-05 without. No other step was followed so long."}}, "RPBE": {"outcomes": {"50 to 300 °C": "no growth of RhAl, with solid C favoured", "325 °C": "no growth of RhAl, with solid C favoured; the co-reactant by itself, from the clean face, goes on depositing its own metal", "350 to 650 °C": "the cycles deposit an excess of the co-reactant's metal, with solid C favoured; the co-reactant by itself, from the clean face, goes on depositing its own metal"}, "°C": [100, 150, 200, 250, 300, 350, 400], "Rh in a cycle": [0, 0, 0, 0, 0, 0, 0], "Al in a cycle": [0, 0, 0, 0, 0.035, 1.0, 7.3], "Rh from the precursor alone, with no sink for its carbon": [0, 0, 0, 0, 0, 0, 0], "Rh from the precursor alone, if its residues can form solids, and its carbon graphite, with no barrier": [0, 0, 0, 0, 0, 0, 0], "atoms from AlH(CH3)2 alone, in one dose after a long exposure of the clean face": [0, 0, 0, 0, 0.071, 0.94, 7.3], "still_changing_in_the_last_cycle": "300 to 325 °C", "C left in broken ligands by its first dose": [0, 0, 0, 0, 0, 0, 0], "at_325_°C_where_the_cycles_give_no_growth": {"left_on_each_nm2": {"Al*": 16, "Al(CH3)*": 6.6, "C2*": 4.0}}}, "rev-vdW-DF2, if every adsorbate crowds every other": {"50 to 175 °C": "no growth of RhAl", "200 to 250 °C": "no growth of RhAl, with solid C favoured", "275 °C": "no growth of RhAl, with solid C favoured; the co-reactant by itself, from the clean face, goes on depositing its own metal", "300 to 475 °C": "the cycles deposit an excess of the co-reactant's metal, with solid C favoured; the co-reactant by itself, from the clean face, goes on depositing its own metal", "500 to 650 °C": "the cycles deposit an excess of the co-reactant's metal; the co-reactant by itself, from the clean face, goes on depositing its own metal"}}, "one_simulated_cycle": {"about": "Cycle 6 of rev-vdW-DF2's simulation at 400 °C, on each nm². Only the largest amounts are given.", "doses": [{"dose": "Rh(CH2CHCH2)3", "gases_given_off_less_taken_up": {"H2(g)": 0.9, "C2H2(g)": 0.45}, "left_after_its_purge": {"Al*": 16, "Al(CH3)*": 5.9, "C2*": 2.9, "CH2CCH*": 1.1}, "change_in_solids": {}}, {"dose": "AlH(CH3)2", "gases_given_off_less_taken_up": {"H2(g)": 5900, "AlH(CH3)2(g)": -2400, "C2H2(g)": 2400, "CH4(g)": 62, "CH3(g)": 7.7, "CH3CHCH2(g)": 0.12, "C2H4(g)": 0.11}, "left_after_its_purge": {"Al*": 16, "Al(CH3)*": 5.9, "C2*": 2.0, "CH2CCH*": 2.0}, "change_in_solids": {"Al(s)": 2400}}]}, "simulated_window_up_to_400_°C": {"rev-vdW-DF2": "none", "r²SCAN+rVV10": "none", "optB88-vdW": "none", "RPBE": "none", "agreement": "No functional has one.", "rev-vdW-DF2, if every adsorbate crowds every other": "none"}}